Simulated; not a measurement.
{"material": "amorphous Sn₈₀Si₁₂Zn₈ oxide", "nominal_atomic_percent": {"O": 65.75, "Si": 4.11, "Sn": 27.4, "Zn": 2.74}, "how_its_cells_were_made": "The learned potential PET-MAD-S 1.6 cooled 6 melts of about 99 atoms (starting temperature 3200 to 3600 K) at 70 to 79 K/ps, with its pressure corrected to DFT's, to 45% of their starting temperature, and then to 300 K in a few ps. VASP, in r²SCAN+rVV10 without spin, then relaxed each glass's atoms and volume at 0 K. Springs kept the hot anions from pairing. So fast a quench leaves more disorder than a real glass has, and the composition may really crystallise or unmix.", "cell": "Number 4 of 6. One cell's values scatter about the glass's.", "atoms_in_the_cell": {"O": 65, "Si": 4, "Sn": 27, "Zn": 3}, "structure": {"method": "A learned potential's quench, last relaxed in r²SCAN+rVV10 by our DFT code.", "cubic_cell_side_angstrom": 11.08, "positions_angstrom": {"O": [[1.36, 8.57, 9.13], [0.7, 4.93, 10.38], [1.93, 7.75, 6.03], [8.54, 1.53, 9.11], [9.09, 0.41, 6.89], [3.72, 8.0, 8.61], [2.75, 2.82, 9.89], [4.65, 0.16, 1.42], [5.62, 0.87, 9.01], [5.69, 4.89, 2.82], [0.58, 10.08, 7.14], [0.41, 1.23, 9.13], [4.03, 3.05, 2.0], [9.89, 9.23, 4.71], [9.23, 10.81, 2.7], [7.16, 2.67, 6.91], [5.48, 4.75, 7.23], [9.23, 6.37, 5.06], [7.22, 9.87, 8.5], [11.01, 3.12, 3.16], [0.96, 2.2, 6.88], [6.49, 2.24, 0.27], [9.82, 3.1, 6.11], [9.76, 3.78, 9.14], [10.8, 10.55, 0.28], [7.7, 8.04, 0.0], [5.12, 7.54, 1.64], [4.38, 4.99, 0.11], [7.29, 8.85, 5.7], [2.79, 8.9, 1.48], [2.56, 6.72, 10.95], [4.71, 8.24, 4.15], [5.07, 2.33, 4.29], [6.5, 0.42, 5.84], [0.86, 7.0, 3.46], [10.97, 5.73, 7.93], [6.48, 9.81, 2.99], [0.72, 4.76, 5.34], [3.02, 5.21, 8.19], [7.59, 4.66, 0.69], [3.21, 5.73, 3.27], [9.75, 8.14, 1.66], [4.98, 9.48, 10.38], [8.09, 5.15, 7.1], [7.65, 10.76, 0.45], [7.73, 7.33, 2.68], [6.3, 6.05, 5.13], [4.55, 9.46, 6.71], [1.96, 1.02, 2.2], [10.87, 0.7, 4.68], [9.37, 2.54, 0.77], [6.72, 7.33, 8.3], [3.52, 4.98, 5.65], [9.73, 9.66, 8.94], [9.46, 6.32, 10.06], [9.68, 5.49, 2.25], [9.16, 7.77, 7.32], [6.89, 4.04, 9.22], [2.21, 10.49, 10.63], [0.57, 9.76, 3.03], [3.74, 2.79, 7.17], [7.67, 2.9, 3.37], [2.54, 2.65, 4.27], [2.81, 10.93, 8.14], [4.07, 10.66, 3.95]], "Si": [[10.46, 10.53, 3.78], [10.57, 5.21, 9.4], [3.91, 4.38, 7.15], [6.89, 4.11, 7.62]], "Sn": [[2.99, 8.59, 10.43], [2.43, 9.1, 7.32], [10.06, 7.28, 3.47], [7.49, 7.0, 6.33], [0.49, 10.34, 9.44], [8.03, 9.33, 1.83], [5.91, 6.81, 3.38], [9.26, 3.53, 2.53], [5.82, 0.29, 10.89], [10.07, 5.06, 6.33], [8.16, 3.1, 10.35], [2.43, 1.76, 8.27], [5.63, 3.85, 1.09], [8.59, 6.44, 0.87], [3.69, 1.33, 3.04], [10.16, 1.97, 7.81], [7.16, 0.74, 7.74], [5.45, 8.94, 8.44], [1.4, 10.46, 1.41], [0.63, 2.57, 4.89], [4.54, 9.37, 2.37], [9.79, 9.61, 6.73], [4.09, 4.01, 3.91], [8.42, 8.2, 9.2], [2.68, 4.81, 10.08], [5.68, 9.86, 5.08], [2.02, 6.24, 4.84]], "Zn": [[9.4, 0.63, 0.83], [3.51, 6.36, 1.47], [6.9, 2.15, 4.92]]}}, "density": {"method": "The volume that VASP's r²SCAN+rVV10 gave after the learned potential's quench.", "known_error": "It was 4% from the measured density (root mean square) in 45 oxide glasses and dense films.", "g_per_cm3": 5.56}, "thermal_conductivity": {"method": "Calculated by the harmonic theory of Allen and Feldman, in r²SCAN+rVV10 without spin, by our plane-wave PAW DFT code. That relaxed the cell's atoms again at its volume, to 0.003 eV/Å, and found its force constants by perturbation theory, at 500 eV and Γ. They were interpolated to 4×4×4 wavevectors, with the long-ranged forces of the Born charges. A mode's diffusivity sums its couplings to the others by the heat flux, and we gave that sum's delta function a Gaussian's standard deviation of 1.1 meV, which is four spacings of the lower half of the modes. The modes have Bose–Einstein statistics, and the structure is frozen at every temperature. Anharmonicity, the long free paths of sound waves, any electrons' heat and a film's interfaces are left out.", "known_error": "It usually reads low, and it failed its check on films. For about 55 bulk oxide glasses at room temperature, it gave a median 0.8 of the measured value, and 0.65 to 1.1 for eight in ten. About a quarter of those were measured as diffusivities, which we multiplied by our own heat capacities. For 19 oxide and nitride films the median was 0.8 too, but that range was 0.5 to 1.6, and it predicted the changes between one laboratory's films no better than assuming none. In–Zn and In–Ga–Zn oxides read 0.45 to 0.75, and no oxide of Hf or Zr could be checked. Other temperatures are nearly unchecked, and the cold values can be much lower still, as Si₃N₄'s was at 100 K.", "at_300_k_w_per_m_k": 0.62, "along_x_y_and_z_at_300_k_w_per_m_k": [0.587, 0.643, 0.628], "by_temperature_w_per_m_k": {"100 K": 0.361, "150 K": 0.466, "200 K": 0.536, "250 K": 0.585, "300 K": 0.62, "400 K": 0.662, "500 K": 0.686, "600 K": 0.7}}, "dielectric_response": {"method": "Perturbation theory in r²SCAN+rVV10 by our DFT code, on a shifted 2×2×2 mesh, with the ions' part from the harmonic modes at Γ. One soft mode can dominate that part in a cell.", "known_error": "These weren't themselves checked against measurements. In 356 oxide cells both constants were a median 2% above those of a method in VASP, whose static constant erred by about 25% against measured oxides. That one was 1.6 to 1.8 times too high for five of nine films with much La or Zr, and only 0.4 to 0.6 of the four highest measured constants, those of Nb₂O₅, SrTa₂O₆, LaLuO₃ and a bismuth borate.", "electronic_dielectric_constant": 3.75, "static_dielectric_constant": 11.2, "mean_born_charges_e": {"O": -1.94, "Si": 3.37, "Sn": 3.93, "Zn": 2.18}}, "run_times": ["r²SCAN+rVV10 relaxation, perturbation theory with a field and Allen–Feldman sums in our DFT code (99 atoms): 686 s on 16 vCPUs (AMD EPYC)."]}